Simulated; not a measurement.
{"formula": "AgCuGeSe3", "space_group": "Cc", "property": "point defect", "of": {"defect": "Mg on Cu's site"}, "method": {"name": "HSE06 supercell at one k-point, with the atoms held where r²SCAN left them after a search in PBEsol, and corrected for its size", "program": "VASP 6.6.1, with our DFT code for the band gap and the permittivities, and pydefect 0.10.1 for the correction", "known_error": "Twenty donors' levels were 0.13 eV from measured ones on average, but the eight deeper than 0.1 eV were 0.3 off and the worst 1.2; those tests had no host whose gap r²SCAN closes."}, "notes": ["Only the nearest neighbours are listed, so longer bonds may be left out.", "The remaining notes are on the crystal's structure and ground state.", "r²SCAN puts Cu's and Ag's filled d levels too high, so such a compound's gap is typically 0.6 to 1.1 eV too narrow, and can close."], "caution": "Some of these results are doubtful; see the notes after them.", "structure": {"cell": {"a": 7.029, "b": 12.172, "c": 7.079, "beta": 111.36}, "sites": [["Ag", "4a", 0, 0.2505, 0], ["Cu", "4a", -0.0023, 0.0849, 0.4864], ["Ge", "4a", 0.0222, 0.417, 0.5151], ["Se", "4a", 0.3703, 0.0724, 0.6349], ["Se", "4a", 0.3823, 0.4305, 0.6252], ["Se", "4a", 0.4028, 0.2474, 0.103]], "relaxed_in": "r²SCAN", "starting_structure": "a calculated one from the Materials Project"}, "values": {"host_band_gap_eV": 0.45, "stable_charges": [1, 0], "further_charges_may_be_stable": true, "transition_levels": [{"charges": "+1/0", "above_valence_band_eV": null, "below_conduction_band_eV": null}]}, "ground_state": {"method": "r²SCAN", "program": "our DFT code", "energy_above_hull_meV_per_atom": 20, "magnetic_order": "none"}, "notes_on_the_results": {"notes": ["Charges from +1 to −1 were calculated, in a supercell of 48 atoms whose images lie 10.8 Å apart. There, at one mean-value k-point, away from Γ, VASP relaxed eleven defect structures with PBEsol, and then, with r²SCAN, the best at each charge that the defect held. A relaxation stops, often at its first step in the second functional, once it is predicted to gain under 4 meV more in the first or 8 meV in the second, and that gain is counted. One that runs out of steps may have up to 50 meV left. The size correction (after Kumagai and Oba) uses a static permittivity of 12.9 to 15.9 by axis, from our DFT code's perturbation theory with r²SCAN. That functional gives this crystal a direct gap of only 0.15 eV, so the permittivity is a rough one, from a coarse k-mesh that avoids the points of high symmetry.", "VASP then ran HSE06 on two of the defect's structures and on the perfect cell, with the atoms held. Those are the states that were stable in r²SCAN or might become so, and the hybrid hasn't tested any other charge. The valence-band top is the perfect cell's highest level, moved by r²SCAN's step from its k-point to the true top, and the gap of 0.5 eV is HSE06's by our DFT code.", "As the Fermi level rises through the gap, the defect's charge goes from +1 to 0. (+1/0) isn't settled: at a charge of 0, not every starting structure settled in the search for a distortion that traps its electron. It isn't known whether the defect can turn negative.", "Counting from the valence-band top, the study from r²SCAN's energies, in the same gap, has (+1/0) not settled.", "At a charge of +1, it has 4 Se at 2.51 to 2.61 Å, where Cu had 4 Se at 2.39 to 2.45 Å.", "In HSE06 some of the charge is in a band at a charge of 0, so that state is left out.", "At a charge of −1 the extra electrons spread widely from each of the search's usual starting structures that settled in PBEsol, whose conduction band lies too low. So four distorted starting structures were relaxed again at a k-point where that band lies 0.17 eV higher. The lowest structure that kept those electrons localised was relaxed in r²SCAN at the usual k-point, and kept them there too.", "These further numbers aren't settled. A state at a charge of 0 isn't counted, since some of the charge is in a band. If it is counted, then by HSE06's own states, at +1 and 0, (+1/0) lies 0.41 eV inside the conduction band. The energy of so spread an electron depends on the cell. At its one k-point, the perfect crystal's lowest empty level lies 0.65 eV above the conduction-band bottom, and the electron gains up to 0.12 eV by exchange with itself."]}, "run_times": {"this_property": ["Our DFT code, r²SCAN single point (12 atoms, 32 k-points): 19 s on 4 vCPUs (AMD EPYC).", "Our DFT code, HSE06 single point with band energies, 2 runs (12 atoms, 63 k-points): 5.2 min (bands at 4 k-points) and 10 min (bands at 5 k-points) on 16 vCPUs.", "Our DFT code, HSE06 single point (12 atoms, 63 k-points): 2.1 min on 16 vCPUs (AMD EPYC).", "Our DFT code, r²SCAN single point with band energies (12 atoms, 4×4×4 k-mesh, bands at 4 k-points): 10 s on 16 vCPUs (Intel Xeon).", "Our DFT code, r²SCAN DFPT permittivity and Born charges with their ground state (12 atoms, 3×3×3 k-mesh): 13 min on 4 vCPUs (AMD EPYC).", "Our DFT code, r²SCAN DFPT Γ-point phonons with their ground state (12 atoms, 3×3×3 k-mesh): 2.2 min on 4 vCPUs (AMD EPYC 9R45).", "pydefect, finite-size charge corrections, 12 runs: 2 s each on 4 vCPUs, summing to 24 s.", "Its runs, timed or not, include those on the perfect crystal, and the semilocal search for the defect's structures."]}}